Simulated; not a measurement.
{"title": "Diffusion of C through ordered Ta₄N₃, as an interstitial", "series": ["C in conducting nitrides, between the sites", "Light impurities in ordered Ta₄N₃, between the sites"], "method": "Plane-wave PAW DFT in VASP 6.6.1, in a neutral periodic cell of the ideal crystal, of fixed size, with no spin–orbit coupling. The supercells have no spin, though PBEsol tested the guest's main structures for a moment. The learned potentials PET-MAD-S 1.6 and PET-OMat-S 1.0 proposed structures and shaped the optimiser's steps, and give none of the values. r²SCAN relaxed them with quicker settings: a coarse 2×2×2 k-mesh, a smearing of 0.2 eV, a cutoff of 400 eV, and softer PAW datasets, some with fewer semicore shells. Those also gave the guest's force constants, by central differences with the host held still. Its final energies are single points at 500 eV, with the recommended or harder datasets, on a 5×5×5 mesh in the coarse mesh's density (Harris's energy), extrapolated from a smearing of 0.1 eV to none. For those each structure was given any symmetry that it had within 0.1 Å, and stretched to those datasets' lattice, which was relaxed at 800 eV. r²SCAN+rVV10, PBEsol and RPBE gave single points at those structures on the coarse mesh, stretched to each one's own lattice (for r²SCAN+rVV10 only to first order, by the pressure), and take r²SCAN's correction for the mesh and its force constants. Each relaxed its own gases and elements.", "search": "Between them the potentials found 52 forms and tried 277 paths. r²SCAN's runs on those that could matter numbered 84 for single points, 3 for relaxations and 6 for searches for saddles. Each new saddle that converged was followed down to its ends. Twenty random cases were searched again, harder and from another seed but with the same potentials. They gave no path that was over 0.02 eV (1%) lower. The guest may push out a host atom that stays near, but the crystal has no other defect. In a real film, grain boundaries are often much faster than the lattice.", "definitions": "A migration barrier is the highest saddle of the lowest path found on which the guest can travel without end in those directions, over its lowest form. Directions are on the conventional cell's three axes. The diffusivity is a lone interstitial's, from harmonic transition-state theory for each hop found, summed over the crystal's network of them. It counts only the guest's own vibrations, and leaves out the host's, tunnelling, recrossing, expansion, melting and changes of phase. The theory fails where a barrier is under a few kT, and an error of 0.1 eV is 0.75 decades at 400 °C. The activation energy and D₀ are those of the tangent to ln D against 1/kT. The permeability is the interstitials' steady flux times a film's thickness, with 1 bar of each named gas on one side and no guest on the other. It assumes a dilute solution, surfaces in equilibrium with the gases, and that no compound of the guest forms, so under a reactive gas it's only a coefficient, to be scaled down to the guest's real activity. A relaxation volume is the defect's swelling of the crystal at a fixed shape: the rise in the cell's pressure times its volume, over the bulk modulus for an even scaling of the perfect crystal. A free crystal's can differ much where the crystal is anisotropic or its atoms shift under pressure, and a small one even in sign. The strain energy is roughly what the even swelling would release, and hasn't been taken off.", "known_errors": "The main method was set against measurements of B, C, N or O in compounds: 1 of its activation energies was off by 8% (0.17 eV too high). That had too few cases for a verdict. Any other quantity here is unchecked. In tests, a still finer mesh moved barriers by up to 0.04 eV (3%) in eight cases, harder datasets at 600 eV by up to 0.01 eV (1%) in six, and a self-consistent density by as much in five. The fine mesh's own correction can be 0.2 eV (about 10%), so the path that the coarse one chose may not be quite the lowest. The cell's size wasn't tested. Relaxation volumes come from the coarse mesh, and were up to 12% off for five interstitials, and probably about 20% for copper's vacancy, though one doubtful test gave 50%. A hop that seemed to lie well under the highest had only one single point, which can miss its top.", "doubts": ["Some of these results are doubtful; see the notes after them."], "host": {"name": "ordered Ta₄N₃", "structure": "Nb₄N₃ type, which is rock salt with ordered vacancies on a quarter of the nitrogen sites", "space_group": "I4/mmm (139)", "r²SCAN lattice constants, Å": [4.386, 4.386, 8.591], "r²SCAN bulk modulus, under a uniform stretch with no relaxation, GPa": 327, "supercell": "112 sites, about 12 Å or more from their images", "formation energy, eV per atom": {"r²SCAN": -1.03, "r²SCAN+rVV10": -1.1, "PBEsol": -1.1, "RPBE": -0.75}, "r²SCAN mean Bader charges, e": {"Ta": 1.38, "N": -1.84}}, "traps": "In r²SCAN, the N vacancy binds this guest by 0.64 eV. Such traps lower the effective diffusivity, but not the steady permeation by interstitials.", "values": {"migration barrier within the (0 0 1) plane, eV": {"static": {"r²SCAN": 4.25, "r²SCAN+rVV10": 4.31, "PBEsol": 4.41, "RPBE": 4.08}, "with zero-point energies": {"r²SCAN": 4.23, "r²SCAN+rVV10": 4.28, "PBEsol": 4.38, "RPBE": 4.06}}, "migration barrier in all three dimensions, eV": {"static": {"r²SCAN": 4.6, "r²SCAN+rVV10": 4.68, "PBEsol": 4.75, "RPBE": 4.39}, "with zero-point energies": {"r²SCAN": 4.58, "r²SCAN+rVV10": 4.65, "PBEsol": 4.73, "RPBE": 4.37}}, "agreement": "r²SCAN, r²SCAN+rVV10, PBEsol and RPBE put the lowest static barrier from 4.08 to 4.41 eV, a spread of 8% of r²SCAN's value.", "diffusivity in the fastest direction": {"direction, in r²SCAN at 400 °C": "within the (0 0 1) plane", "log₁₀ D, with D in m²/s": {"100 °C": {"r²SCAN": -62.6, "r²SCAN+rVV10": -63.4, "PBEsol": -64.7, "RPBE": -60.3}, "400 °C": {"r²SCAN": -37.0, "r²SCAN+rVV10": -37.4, "PBEsol": -38.2, "RPBE": -35.7}, "800 °C": {"r²SCAN": -25.1, "r²SCAN+rVV10": -25.4, "PBEsol": -25.9, "RPBE": -24.3}}, "activation energy at 400 °C, eV": {"r²SCAN": 4.25, "r²SCAN+rVV10": 4.31, "PBEsol": 4.41, "RPBE": 4.08}, "log₁₀ D₀ at 400 °C, with D₀ in m²/s": {"r²SCAN": -5.2, "r²SCAN+rVV10": -5.2, "PBEsol": -5.2, "RPBE": -5.1}}, "diffusivity in the slowest direction": {"direction, in r²SCAN at 400 °C": "along [0 0 1]", "log₁₀ D, with D in m²/s": {"100 °C": {"r²SCAN": -66.8, "r²SCAN+rVV10": -67.8, "PBEsol": -68.8, "RPBE": -63.9}, "400 °C": {"r²SCAN": -39.1, "r²SCAN+rVV10": -39.6, "PBEsol": -40.2, "RPBE": -37.5}, "800 °C": {"r²SCAN": -26.2, "r²SCAN+rVV10": -26.6, "PBEsol": -26.9, "RPBE": -25.2}}, "activation energy at 400 °C, eV": {"r²SCAN": 4.61, "r²SCAN+rVV10": 4.68, "PBEsol": 4.75, "RPBE": 4.39}, "log₁₀ D₀ at 400 °C, with D₀ in m²/s": {"r²SCAN": -4.6, "r²SCAN+rVV10": -4.6, "PBEsol": -4.6, "RPBE": -4.6}}, "log₁₀ of the permeability in the fastest direction, in atoms m⁻¹ s⁻¹": {"under CH₄ and H₂": {"100 °C": {"r²SCAN": -36.9, "r²SCAN+rVV10": -35.6, "PBEsol": -37.2, "RPBE": -36.4}, "400 °C": {"r²SCAN": -7.9, "r²SCAN+rVV10": -7.2, "PBEsol": -8.1, "RPBE": -7.7}, "800 °C": {"r²SCAN": 5.7, "r²SCAN+rVV10": 6.2, "PBEsol": 5.6, "RPBE": 5.9}}}}, "the lowest form, in r²SCAN": {"form": "The guest lies 1.98 Å from the nearest site, which is one of Ta.", "guest's nearest atoms' distances, Å": {"Ta": [2.1, 2.1, 2.28, 2.28, 2.28, 2.28]}, "guest's Bader charge, e": -1.86, "guest's Bader volume, Å³": 11.0, "quanta of the guest's vibrations, meV": [71, 71, 91], "relaxation volume, Å³": 3.7, "strain energy of the fixed cell, eV": 0.01, "atoms around the guest (x y z from it, Å)": "Ta 0.00 0.00 -2.10; Ta 0.00 0.00 2.10; Ta 0.00 2.28 0.00; Ta 0.00 -2.28 0.00; Ta -2.28 0.00 0.00; Ta 2.28 0.00 0.00; N 0.00 -2.19 2.14; N 0.00 2.19 -2.14; N 0.00 2.19 2.14; N 0.00 -2.19 -2.14; N -2.19 0.00 2.14; N -2.19 0.00 -2.14; N 2.19 0.00 -2.14; N 2.19 0.00 2.14; N -2.19 -2.19 0.00; N -2.19 2.19 0.00; N 2.19 2.19 0.00; N 2.19 -2.19 0.00"}, "the highest saddle for travel within the (0 0 1) plane, in r²SCAN": {"on a hop in which": "the guest moves 3.06 Å", "form": "The guest lies 1.42 Å from the nearest site, which is one of Ta. Site with no atom of its own within 0.7 Å: N (1.6 Å from the guest). An atom of N (4.1 Å from the guest) lies off the sites, or shares one.", "guest's nearest atoms' distances, Å": {"Ta": [1.93, 1.93, 2.36, 2.42, 2.45]}, "guest's Bader charge, e": -1.58, "guest's Bader volume, Å³": 10.3, "quanta of the guest's vibrations across the path, meV": [46, 132], "relaxation volume, Å³": 8.2, "strain energy of the fixed cell, eV": 0.05, "atoms around the guest (x y z from it, Å)": "Ta 0.06 -1.48 -1.23; Ta 0.06 1.32 1.41; Ta -1.78 -1.10 1.10; Ta -1.99 1.00 -0.97; Ta 2.04 0.98 -0.95; Ta 2.01 -1.12 1.18; N -2.21 1.07 1.15; N -2.19 -1.20 -1.11; N 2.27 1.08 1.17; N 2.25 -1.20 -1.10; Ta 0.04 1.03 -3.08; Ta 0.11 -1.15 3.22; Ta 0.04 3.27 -1.04; Ta 0.06 -3.31 1.06"}, "the highest saddle for travel in all three dimensions, in r²SCAN": {"on a hop in which": "the guest moves 3.09 Å", "form": "The guest lies 1.38 Å from the nearest site, which is one of Ta. Site with no atom of its own within 0.7 Å: N (1.6 Å from the guest). An atom of N (3.7 Å from the guest) lies off the sites, or shares one.", "guest's nearest atoms' distances, Å": {"Ta": [1.91, 1.92, 2.39, 2.39]}, "guest's Bader charge, e": -1.58, "guest's Bader volume, Å³": 10.2, "quanta of the guest's vibrations across the path, meV": [47, 137], "relaxation volume, Å³": 9.3, "strain energy of the fixed cell, eV": 0.07, "atoms around the guest (x y z from it, Å)": "Ta -1.44 0.00 1.26; Ta 1.31 0.00 -1.41; Ta 0.93 1.99 0.96; Ta 0.93 -1.99 0.96; Ta -1.16 1.93 -1.15; Ta -1.16 -1.93 -1.15; N 1.05 2.24 -1.16; N 1.05 -2.24 -1.16; N -1.25 2.20 1.14; N -1.25 -2.20 1.14; Ta 1.01 0.00 3.11; Ta -3.24 0.00 -1.08; Ta 3.25 0.00 1.08; Ta -1.17 0.00 -3.26"}, "path": {"about": "These hops can be repeated without end, with any steps between forms that differ by under 0.35 Å, which are taken to have no barrier and aren't listed. Energies here are r²SCAN's with the quicker settings, which can be 0.1 eV or more off, over form A, which is the lowest. A form with no energy wasn't fully relaxed in DFT, and its shape may be a learned potential's.", "forms": {"A": {"energy, eV": 0.0, "form": "The guest lies 1.98 Å from the nearest site, which is one of Ta.", "guest's nearest atoms' distances, Å": {"Ta": [2.1, 2.1, 2.28, 2.28, 2.28, 2.28]}}, "B": {"energy, eV": null, "form": "The guest lies 1.97 Å from the nearest site, which is one of Ta. Site with no atom of its own within 0.7 Å: N (3.1 Å from the guest). An atom of N (3.7 Å from the guest) lies off the sites, or shares one.", "guest's nearest atoms' distances, Å": {"Ta": [2.11, 2.15, 2.24, 2.26, 2.26, 2.27]}}, "C": {"energy, eV": null, "form": "The guest lies 1.97 Å from the nearest site, which is one of Ta. Site with no atom of its own within 0.7 Å: N (3.1 Å from the guest). An atom of N (5.3 Å from the guest) lies off the sites, or shares one.", "guest's nearest atoms' distances, Å": {"Ta": [2.15, 2.15, 2.22, 2.25, 2.25, 2.27]}}, "D": {"energy, eV": 0.35, "form": "The guest is on a site of N, 0.03 Å from its centre. An atom of N (3.1 Å from the guest) lies off the sites, or shares one.", "guest's nearest atoms' distances, Å": {"Ta": [2.11, 2.13, 2.14, 2.16, 2.17, 2.17]}}}, "hops": [{"from": "A", "to": "B", "in which": "an atom of N moves 1.78 Å", "top, eV": 3.09}, {"from": "B", "to": "C", "in which": "an atom of N moves 1.71 Å", "top, eV": 3.22}, {"from": "C", "to": "D", "in which": "the guest moves 3.06 Å", "top, eV": 4.34}, {"from": "D", "to": "C", "in which": "the guest moves 3.06 Å", "top, eV": 4.34}, {"from": "C", "to": "B", "in which": "an atom of N moves 1.71 Å", "top, eV": 3.22}, {"from": "B", "to": "A", "in which": "an atom of N moves 1.78 Å", "top, eV": 3.09}]}, "notes_on_the_results": {"doubts": ["So high a barrier has many rival paths, and may be too high."]}, "run_times": ["a perfect crystal, relaxed in r²SCAN in VASP, 4 runs (1 to 7 atoms): 60 to 3,399 s each on 32 vCPUs (AMD EPYC, Intel Xeon).", "a perfect crystal, relaxed in PBEsol in VASP, 3 runs (1 to 7 atoms): 49 to 1,309 s each on 32 vCPUs (AMD EPYC, Intel Xeon).", "a perfect crystal, relaxed in RPBE in VASP, 3 runs (1 to 7 atoms): 35 to 1,514 s each on 32 vCPUs (AMD EPYC, Intel Xeon).", "a perfect crystal, relaxed in r²SCAN+rVV10 in VASP, 3 runs (1 to 7 atoms): 68 to 2,271 s each on 32 vCPUs (AMD EPYC, Intel Xeon).", "a reference gas, relaxed in r²SCAN in VASP, with its vibrations, 3 runs (2 to 5 atoms): 197 to 443 s each on 16 vCPUs (AMD EPYC).", "a reference gas, relaxed in PBEsol in VASP, with its vibrations, 3 runs (2 to 5 atoms): 131 to 223 s each on 16 vCPUs (AMD EPYC).", "a reference gas, relaxed in RPBE in VASP, with its vibrations, 3 runs (2 to 5 atoms): 90 to 269 s each on 16 vCPUs (AMD EPYC, Intel Xeon).", "a reference gas, relaxed in r²SCAN+rVV10 in VASP, with its vibrations, 3 runs (2 to 5 atoms): 550 to 2,214 s each on 16 vCPUs (AMD EPYC).", "single points in r²SCAN and r²SCAN+rVV10 in VASP, with Bader charges by critic2, and r²SCAN's levels on the fine mesh, 4 runs (112 to 113 atoms): 2,156 to 8,086 s each on 32 vCPUs (AMD EPYC).", "a PBEsol single point in VASP, on the coarse mesh, 4 runs (112 to 113 atoms): 635 to 884 s each on 16 vCPUs (AMD EPYC, Intel Xeon).", "a RPBE single point in VASP, on the coarse mesh, 4 runs (112 to 113 atoms): 631 to 1,302 s each on 16 vCPUs (AMD EPYC, Intel Xeon).", "a search for forms and paths with the learned potential PET-MAD-S 1.6, which only proposes structures (113 atoms): 3,524 s on 8 vCPUs (AMD EPYC).", "a search for forms and paths with the learned potential PET-OMat-S 1.0, which only proposes structures (113 atoms): 1,600 s on 8 vCPUs (AMD EPYC).", "the choice of the next runs, with any further paths from the learned potential PET-MAD-S 1.6, 9 runs: 3 to 59 s each on 4 vCPUs (AMD EPYC, Intel Xeon).", "a r²SCAN single point in VASP, to screen a proposed structure, 84 runs (113 atoms): 504 to 1,164 s each on 16 vCPUs (AMD EPYC, Intel Xeon).", "a r²SCAN relaxation in VASP, with the guest's force constants, 3 runs (113 atoms): 3,188 to 7,567 s each on 32 vCPUs (AMD EPYC).", "a r²SCAN search for a saddle in VASP, with the guest's force constants and a descent to its ends, 4 runs (113 atoms): 4,808 to 7,231 s each on 32 vCPUs (AMD EPYC, Intel Xeon).", "a r²SCAN search for a saddle in VASP, from an elastic band, with the guest's force constants and a descent to its ends, 2 runs (113 atoms): 10,030 to 10,585 s each on 32 vCPUs (Intel Xeon).", "PBEsol single points in VASP, with and without spin, 2 runs (113 atoms): 1,340 to 1,420 s each on 16 vCPUs (Intel Xeon)."]}